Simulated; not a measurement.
{"formula": "Pb3Te2At2", "space_group": "C2/m", "property": "Bader charges", "method": {"name": "r²SCAN+rVV10, with Bader's analysis of the density", "program": "our DFT code", "known_error": "In our tests on over 100 crystals, our DFT code's and VASP's mean charges of an element differed by 0.01 e in the median, and by about 0.3 e at most, in perchlorates, where our DFT code's match a calculation with all the electrons."}, "notes": ["A Bader charge is not an oxidation state: in a salt it's usually smaller, and in an alloy it also counts how the atoms share the space.", "Our own script averages the atoms' charges, and gives any maximum of the density on a bond between two like atoms of a non-metal or metalloid to those atoms.", "The values leave out spin–orbit coupling.", "The remaining notes are on the crystal's structure and ground state.", "Nearly all the compounds of At from which the hull is built are copies of like elements' compounds, so a missing competing phase is likelier than usual.", "Spin–orbit coupling, left out unless a result names it, is strong in At. In our r²SCAN tests it raised four astatides' formation energies by 0.2 eV per At atom, lowered KAtF₄'s by as much, and narrowed the astatides' gaps by up to 0.9 eV.", "The ground state's two gaps alone don't show whether spin–orbit coupling has inverted the bands.", "Without spin–orbit coupling, the gap in r²SCAN+rVV10 of a compound of Pb, Bi or Po can be far wider than the real one, as it is in PbTe and Bi₂Te₃.", "With spin–orbit coupling a gap in r²SCAN+rVV10 is usually too narrow, unless the bands are inverted, so it needn't be nearer the real one than the gap without."], "structure": {"cell": {"a": 15.177, "b": 4.581, "c": 8.041, "beta": 98.43}, "sites": [["Pb", "2a", 0, 0, 0], ["Pb", "4i", 0.2559, 0, 0.776], ["Te", "4i", 0.3737, 0, 0.1233], ["At", "4i", 0.1141, 0, 0.3825]], "relaxed_in": "r²SCAN+rVV10", "starting_structure": "a guess, made by putting other elements into another crystal's structure, with its cell estimated from like compounds, by learned potentials and a fit to DFT's volumes"}, "values": {"mean_charges_e": {"Pb": 0.79, "Te": -0.73, "At": -0.45}, "mean_basin_volumes_Å3": {"Pb": 28.2, "Te": 43.8, "At": 51.7}}, "ground_state": {"method": "r²SCAN+rVV10", "program": "our DFT code", "energy_above_hull_meV_per_atom": 28, "magnetic_order": "none"}, "run_times": {"this_property": ["Our DFT code, r²SCAN+rVV10 single point with Bader charges (7 atoms, 128 k-points): 60 s on 4 vCPUs (Intel Xeon)."]}}